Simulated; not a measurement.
{"what": "Decomposition of TaCl3 in the gas", "formula": "TaCl3", "about": "The first step by which one uncharged molecule falls into two, in the gas, which competes with atomic layer deposition. Routes of several steps, chains of radicals, reactions between molecules and those on surfaces weren't searched, and any of them can be far faster. The molecule is a precursor, a co-reactant or a possible by-product of a cycle that deposits a conductor, and may never have been made. Formulas show which atoms are joined, and no multiple bonds.", "method": {"program": "The DFT code, in Gaussian basis sets, with all electrons and scalar relativity (X2C), but for the values that are marked as in plane waves.", "search": "The learned potential OrbMol-v2 searched each species' shapes, conformers and spins. It also ranked the breaking of every bond outside a ring, and the usual eliminations, in which an atom or group moves through a ring of up to six to another that then leaves. It sought the saddles of up to six with low products. DFT followed the loss of each ligand from a metal, and what the potential found likeliest of the rest. Retro-ene steps, those that break two bonds of a ring, and most within one alkyl group weren't searched.", "structures": "The lowest few forms of each low spin, and the saddles, were relaxed in PBE0-D3(BJ), which also gave the harmonic vibrations. That used x2c-TZVPPall on C and H, and the energies' basis on other atoms.", "energies": "Single points on those structures, each with a search for lower electronic states, in x2c-TZVPPall (quadruple zeta from K on) with added diffuse functions, and with no counterpoise correction. Open shells are unrestricted, and so is a singlet where that lowers it. Each species has the spin that is lowest in ωB97M-V, which is the main method, and a saddle has the molecule's. ωB97M(2) is a double hybrid, which can fail badly for a partly filled d shell.", "CCSD(T)": "On restricted Hartree–Fock orbitals, in x2c-TZVPPall, plus MP2's change on going to x2c-QZVPPall with added diffuse functions. Hf to Hg instead have cc-pwCVTZ-PP and cc-pwCVQZ-PP, with core potentials. The valence is correlated, with any shells just under it. It isn't extrapolated to a complete basis.", "plane_waves": "Four functionals that are used on metals' surfaces are shown for comparison, and enter no rate. They are PAW single points on the same structures and spins, with 10 Å or more between periodic images, and cutoffs centred on 510 or 570 eV. RPBE has no dispersion, and optB88-vdW is close kin to rev-vdW-DF2, so their agreement shows little.", "thermal_terms": "An ideal gas of rigid rotors with unscaled harmonic vibrations, in one conformer. The entropy of modes under about 100 cm⁻¹ is damped by Grimme's formula. All the methods share these terms, and the spin–orbit shift.", "charges_and_bond_orders": "Intrinsic charges come from the DFT code's own form of intrinsic atomic orbitals, and bond orders are Wiberg–Mayer indices in similar orbitals.", "rates": "A channel with a saddle has transition-state theory's rate, with no tunnelling. One without is a rough ceiling, as no path was calculated: the equilibrium constant, times the rate at which its products would rejoin at every collision of hard spheres 5 Å across. That ceiling and kT/h cap every channel. A barrier to rejoining, a change of spin or the need to line up can make the real rate lower by powers of ten. Each is then slowed to 100 Pa of N2 by Lindemann and Hinshelwood's formula, with strong collisions and harmonic states. They're forward rates alone, and an error of 10 kJ/mol changes one 8-fold at 300 °C. The shared entropies' error can be tenfold too, and isn't in the spread."}, "check_against_measurements": "On 30 measured transition metals' bond enthalpies (nearly all to F, Cl or methyl, and none of them to Zr or Hf), ωB97M-V is off by a mean of 18 kJ/mol (4.8%), and passes the marks that were set beforehand. Against 5 measured rates of silanes' and aluminium alkyls' eliminations at high pressure, the rates were off by a mean factor of 18.1 in ωB97M-V, 19.8 in PBE0-D3(BJ) and 86.0 in r²SCAN-D4. As free-energy barriers, in ωB97M-V, 8 differences between them of over 0.2 eV (0.68 on average) were 29% off, and 100% had the right sign. So ωB97M-V missed our pass mark (tenfold, with differences under 50% off and 85% right in sign). No transition metal's rate was checked, nor the slowing at low pressure.", "searched": {"starts_of_the_molecule": 42, "channels_ranked_by_the_learned_potential": 2, "saddles_sought": 0, "saddles_that_it_found": 0}, "doubts": ["Some of these results are doubtful; see the notes after them."], "channels": [{"reaction": "TaCl3 → TaCl2 + Cl", "how": "a ligand leaves the metal", "products_less_the_molecule": {"enthalpy_at_298_K_kJ_per_mol": {"ωB97M-V": 473.0, "PBE0-D3(BJ)": 454.4, "r²SCAN-D4": 469.9, "ωB97M(2)": 462.6, "CCSD(T)": 462.2}, "agreement": "They agree on its sign, and span 19 kJ/mol, or 4% of ωB97M-V's.", "the_same_in_plane_waves": {"rev-vdW-DF2": 479.3, "r²SCAN+rVV10": 473.0, "optB88-vdW": 474.4, "RPBE": 444.2}, "spin–orbit_shift_within_those_kJ_per_mol (self-consistent two-component PBE0's)": 6.5, "PBE0-D3(BJ)_entropy_at_298_K_and_1_bar_J_per_mol_K": 128}, "spin": "Reaching the products' lowest spins needs a change of spin, whose crossing wasn't calculated.", "ceiling_on_the_forward_rate_at_300_°C": {"log10_per_s_in_100_Pa_of_N2": {"ωB97M-V": -28.8, "PBE0-D3(BJ)": -27.2, "r²SCAN-D4": -28.5, "ωB97M(2)": -27.9, "CCSD(T)": -27.9}, "in_ωB97M-V": {"at_high_pressure": {"log10_per_s": -26.5, "Arrhenius_energy_kJ_per_mol": 472, "log10_of_the_prefactor_per_s": 16.5}, "log10_of_the_share_of_10_Pa_of_this_reactant_that_this_step_alone_would_split_at_equilibrium": -16.2}}}], "these_channels_together": {"conditions": "10 Pa of the vapour in 100 Pa of N2. In ωB97M-V at 300 °C the fastest is TaCl3 → TaCl2 + Cl, which has only a ceiling. It's for single molecules, with no oligomer counted.", "fastest_of_them_at_300_°C": "the same in every method", "log10_of_the_ceiling_on_the_forward_rate_per_s": {"100 °C": {"ωB97M-V": -51.1, "PBE0-D3(BJ)": -48.6, "r²SCAN-D4": -50.7, "ωB97M(2)": -49.7, "CCSD(T)": -49.6}, "200 °C": {"ωB97M-V": -37.5, "PBE0-D3(BJ)": -35.6, "r²SCAN-D4": -37.2, "ωB97M(2)": -36.4, "CCSD(T)": -36.4}, "300 °C": {"ωB97M-V": -28.8, "PBE0-D3(BJ)": -27.2, "r²SCAN-D4": -28.5, "ωB97M(2)": -27.9, "CCSD(T)": -27.9}, "400 °C": {"ωB97M-V": -22.7, "PBE0-D3(BJ)": -21.3, "r²SCAN-D4": -22.5, "ωB97M(2)": -21.9, "CCSD(T)": -21.9}}, "spread_across_methods_in_powers_of_ten": {"100 °C": 2.5, "200 °C": 2.0, "300 °C": 1.6, "400 °C": 1.4}, "°C_at_which_the_ceiling_on_the_forward_rate_reaches_0.01_per_s": {"ωB97M-V": "over 800", "PBE0-D3(BJ)": "over 800", "r²SCAN-D4": "over 800", "ωB97M(2)": "over 800", "CCSD(T)": "over 800"}, "°C_at_which_TaCl3 → TaCl2 + Cl_alone_would_split_1%_of_10_Pa_of_its_reactant_at_equilibrium": {"ωB97M-V": "over 800", "PBE0-D3(BJ)": "over 800", "r²SCAN-D4": "over 800", "ωB97M(2)": "over 800", "CCSD(T)": "over 800"}}, "species": [{"species": "TaCl3", "spin_in_ωB97M-V": "broken-symmetry singlet", "spins_relaxed_in_DFT": ["singlet", "triplet"], "other_low_spins'_electronic_energies_over_it_kJ_per_mol": {"triplet": {"ωB97M-V": 8.2, "PBE0-D3(BJ)": -4.2, "r²SCAN-D4": 2.1, "ωB97M(2)": 6.5}}, "in_PBE0-D3(BJ)": {"ligands": [{"ligand": "Cl", "count": 3, "distances_Å": {"Ta–Cl": [2.247]}, "summed_bond_order": 1.11, "intrinsic_charge_e": -0.28}], "centre's_charge_e": {"intrinsic": 0.83, "Bader": 1.73}, "dipole_moment_D": 0.36, "highest_filled_level_eV": -5.91, "orbital_gap_eV": 3.3, "zero_point_energy_kJ_per_mol": 8.3, "entropy_at_298_K_J_per_mol_K": 343, "atoms_Å": "Ta 0.000 0.000 0.000; Cl 0.599 -0.567 2.090; Cl -2.052 -0.373 -0.812; Cl 1.621 0.972 -1.215"}}, {"species": "TaCl2", "spin_in_ωB97M-V": "quartet", "spins_relaxed_in_DFT": ["doublet", "quartet"], "other_low_spins'_electronic_energies_over_it_kJ_per_mol": {"broken-symmetry doublet": {"ωB97M-V": 0.9, "PBE0-D3(BJ)": 25.8, "r²SCAN-D4": 16.4, "ωB97M(2)": 19.0}}, "in_PBE0-D3(BJ)": {"ligands": [{"ligand": "Cl", "count": 2, "distances_Å": {"Ta–Cl": [2.279]}, "summed_bond_order": 1.0, "intrinsic_charge_e": -0.35}], "centre's_charge_e": {"intrinsic": 0.71, "Bader": 1.27}, "atoms_Å": "Ta 0.000 0.000 0.000; Cl -2.095 -0.866 0.237; Cl 2.088 0.877 -0.256"}}, {"species": "Cl", "spin_in_ωB97M-V": "doublet"}], "relaxed_again_in_plane_waves": {"method": "From the same search, relaxed in rev-vdW-DF2 with the spin held, and with vibrations by finite differences. Its entropy is harmonic, at 1 bar, with softer modes raised to 50 cm⁻¹.", "species": [{"species": "TaCl3", "in_rev-vdW-DF2": {"spin": "singlet", "entropy_at_298_K_J_per_mol_K": 343, "wavenumbers_cm⁻¹_(imaginary_as_negative)": "88 91 91 395 417 417"}, "other_low_spins'_electronic_energies_over_it_kJ_per_mol": {"triplet": {"rev-vdW-DF2": 8.1, "r²SCAN+rVV10": 1.4, "optB88-vdW": 7.8, "RPBE": -2.8}}, "the_singlet_was_relaxed_as_a_closed_shell_and_its_energy_has_opposed_spins_in": ["rev-vdW-DF2", "r²SCAN+rVV10", "optB88-vdW", "RPBE"]}]}, "notes_on_the_results": {"doubts": ["The fastest channel, TaCl3 → TaCl2 + Cl, needs a change of spin, so its real rate may be lower by many powers of ten.", "In ωB97M-V, TaCl3 is a mixture of spins (⟨S²⟩ is 0.44, against 0.00 for a pure singlet), and its energy isn't corrected for that.", "The methods disagree on the spin of TaCl3: the triplet is lower in PBE0-D3(BJ). Every value is for the singlet.", "In ωB97M-V the broken-symmetry doublet of TaCl2 is only 1 kJ/mol higher, which is too little to be sure of its spin."]}, "run_times": ["search over shapes, conformers and spins, with the learned potential OrbMol-v2, 2 runs (3 to 4 atoms): 10 to 32 s each on 4 vCPUs (AMD EPYC).", "rev-vdW-DF2 relaxations and vibrations in plane waves, in the DFT code (4 atoms): 2,118 s on 8 vCPUs (AMD EPYC).", "single points in four functionals in plane waves, in the DFT code, 7 runs (1 to 4 atoms): 123 to 585 s each on 8 vCPUs (AMD EPYC, Intel Xeon).", "PBE0-D3(BJ) relaxations and vibrations, in the DFT code, 3 runs (1 to 4 atoms): 5 to 2,543 s each on 4 vCPUs (AMD EPYC).", "single points in four functionals, with PBE0's charges and bond orders, in the DFT code, 5 runs (1 to 4 atoms): 4 to 374 s each on 4 vCPUs (AMD EPYC).", "survey of the ways to fall apart, with the learned potential OrbMol-v2 (4 atoms): 25 s on 4 vCPUs (AMD EPYC).", "PBE0 single points without and with spin–orbit coupling, in the DFT code, 3 runs (2 to 4 atoms): 3 to 91 s each on 4 vCPUs (AMD EPYC).", "CCSD(T) in a triple-zeta basis, and MP2 in a quadruple-zeta one, in the DFT code, 2 runs (3 to 4 atoms): 41 to 46 s each on 8 vCPUs (AMD EPYC).", "CCSD(T) in a triple-zeta basis, and MP2 in a quadruple-zeta one, in the DFT code (1 atoms): 3 s on 4 vCPUs (AMD EPYC)."]}